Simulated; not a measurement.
{"formula": "Sc4Co3Ga", "space_group": "P4/mmm", "property": "orbital make-up of the electronic states", "method": {"name": "r²SCAN, with Löwdin's projections of the states", "program": "our DFT code", "known_error": "In our tests on 61 crystals, our DFT code and VASP agreed within 0.05 eV on a centre and 1 point on a share nine times in ten, but another choice of orbitals often changes a share by 10 to 60% of itself, and typically moves a centre by 0.1 eV, or by 0.3 for an early metal's d and 0.7 for a metal's p."}, "notes": ["Our DFT code projects the states on free atoms' orbitals, made orthogonal by Löwdin's method, and our own script averages over energy, so counts and shares are approximate.", "A shell's centre is the mean energy of the middle 80% of its filled states, over all its element's atoms, and its marks are the means around their 10% and 90% points. Its count includes its share of the bonds, so a formally empty shell has one too.", "Energies are from the Fermi level, and states are counted down to −12 eV, or −17 for Sc 3d, Ga 4s and Ga 4p. A shell may have gaps between its marks, so its centre is a mean and needn't be a level. Weight in a distant band can pull a mark far out, and the centre too.", "Densities of states are of both spins, and are converged to about 5%, except beside narrow peaks and in dips. Those at the Fermi level are averaged over about 0.1 eV, so beside a steep edge they take in its tail.", "The rest of the states lies in shells that aren't named, such as most elements' outer s, or in no orbital, as between the atoms. Most metals' empty p shells aren't projected on, so their neighbours' counts and shares take in part of that weight.", "The d shell of Sc is wide enough to take in part of the neighbours' states, so its weight in the filled states and at the Fermi level can be too high.", "The remaining notes are on the crystal's structure and ground state.", "r²SCAN puts the magnetic metals Cr, Fe and Co too low in energy beside many of their compounds, so one that has been made can seem unstable, most of all where that element is among its competing phases.", "r²SCAN can give a metal moments that are too large, or that the real one lacks, and can choose the wrong order."], "caution": "The crystal's structure or ground state is in some doubt; see the notes after the results.", "values": {"filled_shells": {"Sc 3d": {"electrons_per_atom": 1.9, "centre_eV": -1.77, "lower_mark_eV": -3.7, "upper_mark_eV": -0.4}, "Co 3d": {"electrons_per_atom": 7.8, "centre_eV": -1.97, "lower_mark_eV": -3.1, "upper_mark_eV": -1.0}, "Ga 4s": {"electrons_per_atom": 1.3, "centre_eV": -6.62, "lower_mark_eV": -7.6, "upper_mark_eV": -3.4}, "Ga 4p": {"electrons_per_atom": 2.9, "centre_eV": -2.2, "lower_mark_eV": -4.3, "upper_mark_eV": -0.6}}, "states_at_the_fermi_level_per_eV_per_atom": 0.52, "mean_states_per_eV_per_atom_in_ranges_from_the_fermi_level": {"−1.5 to 0 eV": 1.13, "−0.3 to 0 eV": 0.5, "0 to 0.3 eV": 0.6, "0 to 1.5 eV": 0.56}, "shares_at_the_fermi_level_percent": {"Sc 3d": 49, "Co 3d": 20, "Ga 4p": 9, "the rest": 21}, "states_at_the_fermi_level_per_eV_per_atom_of_its_element": {"Sc 3d": 0.51, "Co 3d": 0.28, "Ga 4s": 0.014, "Ga 4p": 0.39}}, "structure": {"cell": {"a": 4.521, "c": 6.507}, "sites": [["Sc", "4i", 0, 0.5, 0.2369], ["Co", "1a", 0, 0, 0], ["Co", "1b", 0, 0, 0.5], ["Co", "1c", 0.5, 0.5, 0], ["Ga", "1d", 0.5, 0.5, 0.5]], "relaxed_in": "r²SCAN", "starting_structure": "a calculated one from the Alexandria database"}, "ground_state": {"method": "r²SCAN", "program": "our DFT code", "energy_above_hull_meV_per_atom": 20, "magnetic_order": "ferromagnetic"}, "notes_on_the_results": {"notes": ["Within 1.5 eV of the Fermi level the density of states, per eV and atom and averaged over about 0.1 eV, is highest (2.24) at −1.35 eV. It stays above half of that from −2.48 to −0.83 eV, which reaches beyond those 1.5 eV. Within 1.5 eV of the Fermi level it is lowest (0.29) at +0.80 eV.", "The remaining notes are on the crystal's structure and ground state.", "Another structure of this formula, one built by analogy with a form of Sc₄Co₃Ru, in space group P4/mmm too but with its atoms arranged differently, lies 17 meV per atom below the crystal."]}, "run_times": {"this_property": ["Our DFT code, r²SCAN single point with density of states (8 atoms, 384 k-points, 2,250-point k-mesh for the density of states, spin-polarised): 51 s on 16 vCPUs (Intel Xeon)."]}}